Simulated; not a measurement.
{"formula": "ZrCo4Si2", "space_group": "P4_2/mnm", "property": "relaxed structure and formation energy", "method": {"name": "r²SCAN", "program": "dft", "known_error": "On magnetic metals in our tests, it missed measured formation enthalpies by 0.08 eV per atom and volumes by 2% on average. Its competing phases and elements may have used any of our builds. Put on one zero, their energies agreed within 0.13 meV per atom in nine of ten, but about one magnetic run in fifty ended in another state."}, "notes": ["A learned potential took the relaxation's first steps, and DFT finished it. No distortion of lower symmetry was looked for, except any that an order of spins or orbitals brings, so the crystal may be unstable against one.", "The hull is built from a list of measured and predicted phases of these elements, in the same method. Most of those were relaxed by a learned potential and then loosely by DFT, which in a few left the potential's cell as it was.", "In our tests the cohesive energies of 22 transition metals missed by 0.4 eV per atom on average, and a compound carries its elements' errors in proportion.", "The states at the Fermi level are averaged over about 0.1 eV.", "The formation energy is relative to ω-Zr (lower in r²SCAN than its usual form), ferromagnetic fcc Co (lower in r²SCAN than its usual form) and diamond Si.", "Our list of phases has no other structure of this formula, so none was compared.", "r²SCAN puts the magnetic metals Cr, Fe and Co too low in energy beside many of their compounds, so one that has been made can seem unstable, most of all where that element is among its competing phases. In our tests, the formation energies of CoSb, Co₂P, Zr₂Co, HfCo₂, FeGe, FeSi and Cr₃Si lay about 0.1 to 0.2 eV per atom above measured ones, but those of Pt's alloys with Cr or Fe (CrPt₃, FePt, FePt₃ and Fe₃Pt) lay about as far below.", "r²SCAN can give a metal moments that are too large, or that the real one lacks, and can choose the wrong order."], "values": {"formation_energy_eV_per_atom": -0.479, "energy_above_hull_meV_per_atom": 54, "cohesive_energy_eV_per_atom": 5.33, "band_gap_eV": 0.0, "states_at_fermi_level_per_eV_per_atom": 0.71, "unenhanced_sommerfeld_coefficient_mJ_per_K2_per_mol_of_atoms": 1.67, "density_g_per_cm3": 7.19, "volume_Å3_per_atom": 12.64, "magnetic_order": "ferromagnetic", "kind_of_order_is_decided_in_this_method": true, "net_moment_μB_per_formula_unit": 5.83, "dimensions_of_bonding": 3, "is_polar": false, "nearest_neighbours_Å": {"Co–Si": 2.3, "Zr–Si": 2.77}, "neighbours": {"Zr": "6 Si (2 at 2.77 and 4 at 2.81 Å), 12 Co (4 at 2.99 and 8 at 3.11 Å) and 2 Zr at 3.75 Å", "Co": "3 Si (1 at 2.30 and 2 at 2.34 Å), 6 Co (1 at 2.43, 1 at 2.49 and 4 at 2.55 Å) and 3 Zr (1 at 2.99 and 2 at 3.11 Å)", "Si": "6 Co (2 at 2.30 and 4 at 2.34 Å) and 3 Zr (1 at 2.77 and 2 at 2.81 Å)"}, "shortest_distances_of_other_pairs_Å": {"Si–Si": 3.75}, "lowest_mixture_of_other_formulas": [{"formula": "Zr6Co16Si7", "space_group": "Fm-3m", "share_of_atoms": 0.487, "formation_energy_eV_per_atom": -0.599, "structure_is_from": "the Materials Project"}, {"formula": "ZrCo6Si4", "space_group": "P-6m2", "share_of_atoms": 0.462, "formation_energy_eV_per_atom": -0.523, "structure_is_by_analogy": true}, {"formula": "Co", "share_of_atoms": 0.05}], "energy_above_that_mixture_meV_per_atom": 54}, "structure": {"cell": {"a": 6.867, "c": 3.751}, "sites": [["Zr", "2a", 0, 0, 0], ["Co", "8i", 0.1515, 0.5919, 0], ["Si", "4f", 0.2848, 0.2848, 0]], "relaxed_in": "r²SCAN", "before_relaxation": {"source": "a calculated one from the Alexandria database", "space_group": "P4_2/mnm", "cell": {"a": 6.975, "c": 3.61}, "sites": [["Zr", "2a", 0, 0, 0], ["Co", "8i", 0.1547, 0.5831, 0], ["Si", "4f", 0.2778, 0.2778, 0]]}}, "notes_on_the_results": {"notes": ["The relaxed crystal is itself among the listed phases, one built by analogy."]}, "run_times": {"relaxation_and_ground_state": ["The learned potential PET-OMat, first guess at the structure, which DFT may not use (14 atoms): 11 s on 4 vCPUs (AMD EPYC).", "r²SCAN single point, 11 runs: from 17 s (14 atoms, 180 k-points, light settings) to 1.7 min (14 atoms, 180 k-points, spin-polarised, light settings) on 4 vCPUs (Intel Xeon), summing to 9.2 min.", "r²SCAN single point, 16 runs (spin-polarised): from 12 s (28 atoms, 96 k-points, light settings) to 2.6 min (56 atoms, 128 k-points) on 16 vCPUs, summing to 9.4 min.", "r²SCAN relaxation, 8 runs: from 5 s (14 atoms, 216 k-points, 6 steps) to 2.8 min (56 atoms, 75 k-points, spin-polarised, 7 steps) on 16 vCPUs (AMD EPYC), summing to 6.9 min.", "r²SCAN single point, with its SCF unconverged (14 atoms, 180 k-points, spin-polarised, light settings): 16 min on 4 vCPUs (Intel Xeon).", "r²SCAN single point (14 atoms, 180 k-points, spin-polarised, light settings): 2.5 min on 16 vCPUs (AMD EPYC).", "r²SCAN single point with band energies (14 atoms, 512 k-points, bands at 138 k-points, spin-polarised): 19 s on 16 vCPUs (AMD EPYC).", "Together these used 6.8 vCPU-hours."]}}